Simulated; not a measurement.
{"material": "amorphous Ti₅₆Ta₂₅Bi₁₉ oxide", "family": "optical oxide films and glasses", "design": {"base": "Ti", "second": "Ta", "second_percent": 25, "third": "Bi", "third_percent": 19, "fourth": null, "fourth_percent": 0}, "nominal_atomic_percent": {"Bi": 6.27, "O": 67.0, "Ta": 8.25, "Ti": 18.48}, "method": "One cell of this glass, which learned potentials quenched from the melt and DFT then relaxed. One cell's values scatter about the glass's. Springs kept the hot anions from pairing. So fast a quench leaves more disorder than a real glass has, and the composition may really crystallise or unmix. VASP then calculated the cells in r²SCAN+rVV10 at one k-point, without spin. A cell counts as relaxed if no force is over 0.15 eV/Å. A learned potential proposes how the ions follow a strain or a field, and directions in which it slides are pinned. That can leave one cell's modulus a fifth too high. The moduli are Voigt's averages, an upper bound. Neighbours are counted within 1.32 times the cation's usual distance to its three nearest anions, and their means are over the cations. The mean bond length averages each kind of bond's median. The formation energy is from the elements' crystals and molecules, whose runs had their own cutoff and k-meshes, with no correction. The electrons' responses are plain r²SCAN's. ε∞ and the Born charges are from our DFT code, by perturbation theory on a 3×3×3 mesh, and the ions' part of κ from its r²SCAN+rVV10 forces at one k-point. For the charges and the ions' part, our DFT code first relaxed each cell's atoms and volume again, in r²SCAN+rVV10. ε∞, the other values and any relaxed structure shown are of the cells as VASP had relaxed them. The spectrum is VASP's, of independent electrons on a 2×2×2 mesh, with the empty bands raised by HSE06's shift. Tauc's line is fitted where α is 30,000 to 200,000 per cm, and no gap is given where it ends well below the cells' lowest transitions. The index is at 633 nm, from our DFT code's ε∞, with that spectrum's dispersion.", "check_against_measurements": {"summary": "Against measurements on dense films and bulk glasses of oxides and oxynitrides, this method's mean error, and its root-mean-square error in a change, were: density 1% low and 5% (45 cases); Young's modulus 18% low and 21% (29 cases); index 1% high and 3% (34 cases); dielectric constant κ 3% low and 37% (76 cases); Tauc gap 13% low and 23% (31 cases, and 1 with no value). Over amorphous materials of all sorts, they were 1% high and 2% for 50 bond lengths, and 1% high and 13% for 53 coordination numbers. No formation energy or thermal conductivity was compared. Those cases had ε∞, the Born charges and the forces from VASP, so the index and κ with our DFT code's haven't been compared with measurements.", "properties": {"density": {"bar": "met", "least_change_taken_as_resolved": "12%"}, "Young's modulus": {"bar": "missed, with an error in a change of 21% (23% among films), against a bar of 11% and 64% for predicting no change", "least_change_taken_as_resolved": "26%"}, "refractive index": {"bar": "missed, with an error in a change of 4.1% among films, against a bar of 3.5% and 19% for predicting no change", "least_change_taken_as_resolved": "7%"}, "dielectric constant κ": {"bar": "missed, with an error in a change of 37% (45% among films), against a bar of 15% and 90% for predicting no change", "least_change_taken_as_resolved": "57%"}, "Tauc gap": {"bar": "missed, with an error in a change of 23%, against a bar of 9% and 39% for predicting no change", "least_change_taken_as_resolved": "26%"}, "mean bond length": {"bar": "missed, with an error in a change of 2.7% among films, against a bar of 2% and 22% for predicting no change", "least_change_taken_as_resolved": "4%"}, "mean coordination number": {"bar": "missed, with an error in a change of 13% (15% among films), against a bar of 10% and 69% for predicting no change", "least_change_taken_as_resolved": "17%"}}}, "atoms_in_the_cell": {"Bi": 6, "O": 65, "Ta": 8, "Ti": 18}, "density_g_per_cm3": 6.015, "youngs_modulus_gpa": 84.796, "mean_coordination": 5.562, "mean_bond_length_angstrom": 2.032, "formation_energy_ev_per_atom": -2.925, "static_dielectric_constant": 28.039, "refractive_index": 2.328, "tauc_gap_ev": 4.042, "bulk_modulus_gpa": 73.756, "shear_modulus_gpa": 32.405, "electronic_dielectric_constant": 5.12, "hse06_gap_between_levels_at_gamma_ev": 4.05, "failures": [], "structure_from_the_learned_potential": {"cubic_cell_side_angstrom": 10.825, "positions_angstrom": {"Bi": [[3.912, 1.332, 7.132], [7.21, 4.314, 3.403], [0.314, 1.523, 10.541], [7.578, 7.204, 1.614], [4.467, 8.841, 2.877], [3.594, 9.549, 9.635]], "O": [[5.602, 10.257, 7.616], [3.731, 7.409, 8.986], [8.221, 9.538, 8.358], [7.519, 0.574, 5.685], [1.072, 4.063, 6.087], [9.056, 4.14, 10.142], [10.801, 9.154, 6.657], [7.877, 5.099, 1.473], [9.764, 0.885, 2.444], [0.206, 3.264, 0.813], [2.509, 1.616, 10.622], [5.906, 8.279, 4.687], [7.774, 6.519, 3.709], [3.646, 9.941, 0.897], [5.757, 2.273, 6.598], [6.0, 7.578, 7.074], [8.607, 7.507, 6.232], [5.724, 8.764, 9.729], [5.275, 5.296, 8.222], [6.321, 10.584, 2.881], [3.044, 0.009, 3.307], [9.428, 3.784, 2.93], [1.582, 6.99, 6.649], [8.531, 3.028, 5.325], [2.781, 8.056, 4.072], [7.38, 3.636, 7.865], [3.798, 2.963, 8.626], [1.584, 8.537, 9.696], [2.955, 2.14, 5.341], [2.4, 5.222, 4.059], [5.246, 2.472, 4.044], [1.471, 5.787, 9.895], [0.647, 9.932, 3.943], [8.828, 9.502, 2.465], [2.732, 5.235, 7.889], [9.752, 1.997, 7.432], [7.31, 10.285, 0.279], [2.505, 2.458, 2.864], [4.63, 1.769, 1.293], [0.444, 7.39, 4.411], [3.276, 8.754, 6.578], [3.565, 4.239, 0.086], [2.995, 6.725, 1.67], [6.098, 3.367, 10.397], [0.734, 8.183, 1.773], [7.661, 6.633, 9.044], [8.196, 1.828, 0.54], [1.012, 3.139, 8.875], [7.633, 1.273, 8.776], [4.041, 4.423, 5.76], [0.217, 1.819, 4.617], [5.188, 0.782, 9.677], [10.325, 7.431, 8.811], [4.892, 10.661, 5.165], [7.626, 1.762, 3.261], [5.569, 6.172, 10.704], [10.122, 9.525, 0.187], [6.629, 5.22, 5.671], [5.526, 7.015, 2.199], [9.9, 5.001, 7.77], [9.777, 6.444, 0.232], [0.329, 5.541, 2.175], [4.725, 4.53, 2.655], [1.083, 0.293, 1.4], [1.94, 10.665, 5.931]], "Ta": [[3.009, 0.866, 1.61], [1.489, 6.705, 3.006], [5.059, 9.043, 6.284], [7.932, 0.32, 1.888], [7.921, 2.046, 6.862], [3.668, 3.513, 3.942], [1.468, 8.755, 5.493], [6.781, 10.36, 9.294]], "Ti": [[1.79, 0.881, 4.496], [1.98, 6.951, 8.599], [5.742, 6.864, 9.059], [4.559, 2.399, 10.366], [9.497, 2.228, 3.818], [5.731, 4.234, 6.936], [2.469, 4.217, 9.419], [10.692, 9.888, 2.284], [0.109, 8.041, 10.762], [9.214, 5.85, 9.294], [9.42, 8.434, 7.529], [10.77, 3.519, 7.422], [2.313, 5.311, 6.039], [7.113, 6.983, 5.405], [6.197, 0.901, 4.389], [9.885, 4.59, 1.22], [7.714, 2.846, 9.943], [4.389, 5.686, 1.22]]}}, "structure_relaxed_by_dft": {"cubic_cell_side_angstrom": 10.831, "positions_angstrom": {"Bi": [[3.916, 1.318, 7.115], [7.212, 4.32, 3.408], [0.312, 1.506, 10.531], [7.585, 7.201, 1.59], [4.483, 8.84, 2.871], [3.607, 9.584, 9.639]], "O": [[5.614, 10.263, 7.619], [3.74, 7.412, 9.01], [8.245, 9.565, 8.369], [7.501, 0.594, 5.686], [1.061, 4.06, 6.085], [9.072, 4.141, 10.144], [10.828, 9.171, 6.681], [7.901, 5.087, 1.462], [9.756, 0.876, 2.424], [0.211, 3.259, 0.812], [2.522, 1.587, 10.614], [5.918, 8.292, 4.699], [7.804, 6.522, 3.711], [3.665, 9.953, 0.908], [5.761, 2.287, 6.63], [6.001, 7.582, 7.092], [8.621, 7.511, 6.255], [5.721, 8.781, 9.734], [5.258, 5.312, 8.239], [6.305, 10.575, 2.88], [3.054, 0.005, 3.302], [9.437, 3.772, 2.927], [1.589, 6.987, 6.648], [8.535, 3.03, 5.316], [2.79, 8.05, 4.093], [7.383, 3.671, 7.84], [3.788, 2.97, 8.631], [1.591, 8.537, 9.708], [2.939, 2.144, 5.326], [2.407, 5.214, 4.065], [5.238, 2.459, 4.063], [1.463, 5.798, 9.894], [0.649, 9.914, 3.941], [8.825, 9.489, 2.462], [2.726, 5.242, 7.893], [9.753, 2.021, 7.453], [7.317, 10.277, 0.272], [2.51, 2.458, 2.846], [4.642, 1.791, 1.28], [0.441, 7.383, 4.423], [3.26, 8.771, 6.621], [3.576, 4.249, 0.076], [3.007, 6.728, 1.683], [6.109, 3.381, 10.377], [0.733, 8.181, 1.782], [7.655, 6.643, 9.076], [8.199, 1.829, 0.544], [1.004, 3.135, 8.904], [7.644, 1.29, 8.776], [4.038, 4.407, 5.774], [0.208, 1.794, 4.609], [5.192, 0.788, 9.672], [10.322, 7.441, 8.818], [4.882, 10.667, 5.185], [7.623, 1.759, 3.249], [5.59, 6.192, 10.73], [10.153, 9.544, 0.194], [6.607, 5.246, 5.67], [5.54, 6.986, 2.233], [9.91, 5.019, 7.776], [9.789, 6.448, 0.229], [0.325, 5.542, 2.182], [4.73, 4.519, 2.661], [1.088, 0.302, 1.429], [1.947, 10.675, 5.921]], "Ta": [[3.017, 0.874, 1.601], [1.483, 6.716, 3.007], [5.056, 9.036, 6.3], [7.921, 0.301, 1.887], [7.919, 2.066, 6.864], [3.653, 3.521, 3.949], [1.477, 8.758, 5.495], [6.79, 10.383, 9.289]], "Ti": [[1.792, 0.87, 4.478], [1.998, 6.959, 8.601], [5.739, 6.883, 9.079], [4.569, 2.421, 10.365], [9.502, 2.219, 3.812], [5.721, 4.255, 6.952], [2.465, 4.223, 9.424], [10.693, 9.893, 2.28], [0.122, 8.045, 10.767], [9.216, 5.861, 9.297], [9.439, 8.455, 7.537], [10.781, 3.533, 7.437], [2.306, 5.307, 6.046], [7.133, 6.994, 5.396], [6.186, 0.899, 4.383], [9.895, 4.582, 1.221], [7.734, 2.849, 9.96], [4.401, 5.688, 1.232]]}}, "run_times": ["melt and quench on the learned potential PET-MAD-S 1.6, 6 runs (97 atoms): 3,756 to 8,791 s each on 4 vCPUs (AMD EPYC, Intel Xeon).", "r²SCAN response to a field in our DFT code, 6 runs (97 atoms): 36 to 44 s each on one H100.", "r²SCAN+rVV10 relaxation in our DFT code, 3 runs (97 atoms): 71 to 231 s each on 8 vCPUs (AMD EPYC, Intel Xeon).", "r²SCAN+rVV10 force constants in our DFT code, along moves proposed by the learned potential PET-MAD-S 1.6, 3 runs (97 atoms): 172 to 436 s each on 8 vCPUs (AMD EPYC, Intel Xeon)."]}